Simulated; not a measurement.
{"formula": "CuInSe2", "space_group": "I-42d", "property": "the band gap in LAK, TASK, mTASK or HLE17, semilocal stand-ins for a hybrid", "method": {"name": "a meta-GGA made for gaps, starting from the crystal as relaxed in r²SCAN", "program": "VASP 6.6.1", "settings": {"functional": "LAK"}, "run_in": "LAK", "in_general": "Each meta-GGA is self-consistent on the ground state's structure and magnetic order, without spin–orbit coupling. In our tests against measured gaps, mean errors for s–p semiconductors and wide-gap insulators were: TASK +0.1 and −0.5 eV, mTASK +0.4 and +0.5, LAK −0.2 and −2.4, HLE17 −0.3 and −1.7, and r²SCAN −0.6 and −2.5. All were low for oxides with empty d shells, and TASK averaged −0.7 in oxides and fluorides. VASP gives the levels, and our own scripts find the band edges. Any check in GPAW calls Libxc through a wrapper of our own for LAK and HLE17, and makes some of its PAW files afresh."}, "values": {"band_gap_in_LAK_in_eV": 0.33, "excess_of_the_least_direct_gap_over_the_band_gap_in_LAK_in_eV": 0}, "structure": {"cell": {"a": 5.803, "c": 11.672}, "sites": [["Cu", "4a", 0, 0, 0], ["In", "4b", 0, 0, 0.5], ["Se", "8d", 0.2203, 0.25, 0.125]], "relaxed_in": "r²SCAN", "starting_structure": "a measured one from the Crystallography Open Database"}, "notes_on_the_results": {"notes": ["Band gap in LAK, by VASP, on the structure that r²SCAN gave: 0.33 eV, direct, at Γ.", "Band gap in r²SCAN itself, by our DFT code in the ground state: none, or under 0.05 eV, as the valence and conduction bands touch or nearly do. Both edges are at Γ. The bands cross or nearly do, for instance at Γ."]}, "run_times": {"this_calculation": ["VASP, LAK ground state and band-edge search (8 atoms, 147 k-points): 4.6 min on 16 vCPUs (AMD EPYC)."]}}